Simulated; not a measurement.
{"formula": "C10H11N3O2", "space_group": "P-1", "property": "spin–orbit splittings at the band edges", "method": {"name": "r²SCAN with spin–orbit coupling", "program": "dft", "known_error": "In our tests on 11 semiconductors with no atom heavier than tellurium, r²SCAN's split-off energies were typically 5% under the measured ones (in Carrier and Wei, arXiv:cond-mat/0403409), while its gaps are usually too narrow, and its spin splittings have had only one test against measurement (Sakano et al., arXiv:1205.3005)."}, "notes": ["The bands, and so the gap, were made self-consistent with spin–orbit coupling, with no atom moved.", "The crystal has an inversion, which with time reversal keeps every level twofold, so no band's spins are split.", "Coordinates of k are in the reciprocal axes of the conventional cell."], "caution": "The crystal's structure or ground state is in some doubt; see the notes after the results.", "values": {"r²SCAN_gap_without_the_coupling_eV": 1.42, "r²SCAN_gap_with_the_coupling_eV": 1.42, "valence_top_at": "zone-boundary point k = (−0.5, 0.5, 0.5)", "conduction_bottom_at": "near k = (0.04, −0.5, 0.29)", "valence_spin_splitting_meV": 0, "valence_spin_splitting_coefficient_α_eV_Å": 0, "conduction_spin_splitting_meV": 0, "conduction_spin_splitting_coefficient_α_eV_Å": 0}, "structure": {"cell": {"a": 4.167, "b": 11.225, "c": 11.642, "alpha": 114.96, "beta": 99.28, "gamma": 95.86}, "sites": [["C", "2i", 0.0064, 0.1808, 0.301], ["C", "2i", 0.0481, 0.216, 0.1988], ["C", "2i", 0.205, 0.1499, 0.1055], ["C", "2i", 0.2538, 0.1867, 0.0003], ["C", "2i", 0.3146, 0.717, 0.4209], ["C", "2i", 0.393, 0.7595, 0.3277], ["C", "2i", 0.397, 0.4412, 0.7837], ["C", "2i", 0.3893, 0.5921, 0.4067], ["C", "2i", 0.4689, 0.4839, 0.6916], ["C", "2i", 0.4654, 0.3204, 0.7729], ["H", "2i", 0.0505, 0.6974, 0.7995], ["H", "2i", 0.1007, 0.0942, 0.303], ["H", "2i", 0.1089, 0.8757, 0.5255], ["H", "2i", 0.1317, 0.1061, 0.9042], ["H", "2i", 0.1578, 0.2771, 0.0116], ["H", "2i", 0.3071, 0.065, 0.1071], ["H", "2i", 0.284, 0.5015, 0.8609], ["H", "2i", 0.3265, 0.5579, 0.4755], ["H", "2i", 0.4144, 0.5784, 0.6973], ["H", "2i", 0.4109, 0.2825, 0.8403], ["H", "2i", 0.5165, 0.2029, -0.0011], ["O", "2i", 0.176, 0.9503, 0.4109], ["O", "2i", 0.4362, 0.9217, 0.2568], ["N", "2i", 0.1401, 0.7474, 0.6113], ["N", "2i", 0.176, 0.7889, 0.5198], ["N", "2i", 0.333, 0.8831, 0.3316]], "relaxed_in": "r²SCAN+rVV10", "starting_structure": "a measured one from the Crystallography Open Database"}, "ground_state": {"method": "r²SCAN+rVV10", "program": "dft", "energy_above_hull_meV_per_atom": 362, "magnetic_order": "none"}, "notes_on_the_results": {"notes": ["Without the coupling, neither edge is a threefold level that lies clear of the other bands, so no split-off energy is given.", "The remaining notes are on the crystal's structure and ground state.", "Its volume ends 9% smaller than in the measured structure from which it began. The calculation leaves out thermal and zero-point expansion.", "In our tests on crystals of molecules, so narrow a gap in r²SCAN+rVV10 was typically 25 to 40% narrower than HSE06's, which may itself be too narrow."]}, "run_times": {"this_property": ["r²SCAN single point, 2 runs (52 atoms): 8 s (20 k-points) and 22 s (90 k-points) on 16 vCPUs (Intel Xeon).", "r²SCAN single point with band energies, 2 runs (52 atoms, 20 k-points): 18 s (bands at 45 k-points) and 34 s (bands at 105 k-points) on 16 vCPUs (Intel Xeon).", "r²SCAN+SOC single point with band energies (52 atoms, 20 k-points, with a search for the band edges over many further k-points): 27 s on 16 vCPUs (Intel Xeon).", "Together these used 29 vCPU-minutes."]}}